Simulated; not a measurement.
{"material": "amorphous SiO₂/largely crystalline HfO₂ with an oxide layer of Po, at 3.6×10¹⁴ cations/cm²", "family": "thinner and thicker dipole layers between amorphous silica and largely crystalline hafnia", "design": {"dopant": "Po", "codopant": null, "share": 50, "cations": 4}, "added_cations_1e14_per_cm2": {"Po": 3.63}, "method": "Learned potentials made this structure. NEP89 quenched the two films, and PET-MAD relaxed them, and then, with every mass set to 25 u, melted the middle of the stack at 5000 K, held it at 3200 K for 4.5 ps, cooled it to 1400 K in 9 ps and then to 100 K, and relaxed it. r²SCAN at 500 eV (PAW, Γ point, dipole correction) then relaxed it for up to 12 steps, towards 0.12 eV/Å. Atoms tagged 0 stayed where the potentials put them, and those tagged 2 moved as one body. The undoped stacks' and crystalline oxides' values were calculated beforehand in the DFT code, with the same PAW files. A threshold shift is the vacuum step of a blank, which is the same stack with a layer of HfO₂, less this stack's. The blank's layer has as many cations as this one. What HSE06 adds to the blank is taken from a blank with eight. No cell was tested for whether bonds still join the silica to the hafnia.", "check_against_measurements": "At this dose the method failed its check. With La, Al and Y, mean shifts from the blank were 0.165 V off, where predicting no shift gives 0.166, though the three came out in the measured order. From the stack with no layer, which wasn't the check's zero, they were 0.05 V off. The measured values were interpolated or scaled from other doses, and the other elements and quantities are unchecked at this one. No measured shift was compared for Po.", "limits": "There is no silicon channel, gate metal or fixed charge, and the layer was put at the interface by hand. The potentials have no explicit long-range electrostatics. PET-MAD's energies favour large dipoles more than r²SCAN's do, so it probably exaggerates differences between layers. The slab's free faces can set its gap. The melt's height is fixed by an assumed volume for each oxide, which the added thickness mostly repeats.", "note": "This is one small glass. Its step scatters from glass to glass by 0.6 to 1.2 V, depending on the layer, so only the mean of many is a prediction. A state's shares are as the DFT code divides it among the atoms, and another division would give other shares.", "zero_of_the_shifts": "The blank only adds HfO₂ to HfO₂, which should shift nothing, yet its vacuum step lies 0.21 ± 0.05 V from that of the stack with no layer, for an unknown cause. So the zero of these shifts is unsure by about that much, and those from the blank were mostly more negative than the measured ones.", "threshold_shift_of_all_cells_V": {"mean": -0.795, "standard_error": 0.072, "cells": 125, "mean_from_the_stack_with_no_layer": -0.567}, "r2SCAN": {"vacuum_step_hafnia_less_silica_eV": 0.11, "slab_gap_eV": 0.538, "highest_filled_state_shares": {"Si": 0.0, "O": 0.95, "Hf": 0.05, "Po": 0.0}, "lowest_empty_state_shares": {"Si": 0.04, "O": 0.45, "Hf": 0.0, "Po": 0.5}, "threshold_shift_V": -0.712, "largest_force_left_eV_per_angstrom": 0.109, "dopants": {"Po": {"effective_coordination_number": 3.54, "oxygen_bond_angstrom": 2.067, "share_of_its_oxygens_on_Si": 0.5, "share_of_its_oxygens_on_Hf": 0.5}}, "Si_O_Si_bridges": 41, "oxygens_on_one_Si": 14, "O_O_bonds": 0}, "structure_from_the_learned_potentials": {"cell_angstrom": [10.5, 10.5, 28.0], "elements": "Si Si O O O O O Si O O Si O O O Si O O O Si O O Si Si O O O O Si O O O O Si O Si O Si O Si O O O O O Si O Si Si Si O O Si Si O O O O O O Si O O O O O Si O Si Si O Si O O O O Hf O Hf Hf Hf O O O O O O Hf Hf Hf O O O Hf Hf Hf O O O O O Hf O O O O Hf Hf O O Hf O Hf O O O Hf Hf O O O Hf Hf O O Hf O Hf Hf O Hf O Hf O O O O O O O O O O O O Po O O O O O Po O O Po O Po", "tags": "000111010100000011001001000110110001111011011111100000000101101100010110222122122112112112122112112122221111222212121212121111222122111111112222111111111111", "positions_angstrom": [[7.484, 8.54, 6.136], [7.099, 0.85, 6.124], [1.597, 6.34, 5.794], [1.146, 2.3, 15.22], [5.511, 4.642, 11.974], [8.261, 10.116, 11.991], [4.735, 9.194, 8.802], [0.936, 7.439, 15.54], [6.748, 2.186, 5.258], [0.802, 0.544, 10.526], [2.865, 2.581, 6.261], [6.34, 3.605, 7.368], [8.898, 7.745, 6.182], [1.711, 3.65, 5.824], [1.023, 4.974, 6.435], [5.766, 0.5, 7.024], [3.009, 5.337, 12.094], [8.177, 4.454, 11.853], [5.43, 6.338, 5.899], [4.28, 2.982, 5.621], [6.584, 2.388, 11.146], [6.027, 9.98, 8.275], [9.657, 0.68, 7.955], [10.059, 2.795, 11.279], [5.428, 6.012, 7.514], [2.886, 7.628, 7.75], [1.308, 4.886, 8.037], [4.295, 5.318, 11.115], [1.522, 6.317, 10.239], [9.919, 5.189, 6.243], [6.528, 0.4, 9.5], [9.671, 2.528, 18.746], [6.574, 5.019, 8.151], [10.076, 2.051, 8.749], [5.82, 3.424, 5.828], [1.826, 2.916, 10.091], [8.442, 0.256, 13.558], [8.596, 9.835, 14.937], [1.587, 6.093, 11.855], [6.456, 7.503, 5.47], [4.254, 1.785, 10.069], [9.829, 4.987, 9.835], [7.07, 8.876, 7.684], [1.64, 7.51, 12.579], [6.771, 3.997, 11.179], [6.688, 4.68, 9.71], [9.712, 4.37, 11.32], [5.647, 1.174, 10.626], [8.839, 9.413, 10.596], [3.097, 2.569, 7.86], [2.08, 8.963, 5.664], [1.762, 10.338, 6.495], [2.645, 7.499, 6.146], [8.332, 1.097, 7.144], [2.472, 10.2, 7.938], [7.482, 9.965, 5.324], [10.321, 6.966, 8.194], [2.616, 8.844, 10.204], [4.007, 6.961, 5.456], [0.523, 5.814, 9.106], [9.966, 0.86, 13.552], [2.395, 1.121, 5.74], [9.177, 10.125, 9.166], [3.947, 4.396, 9.8], [0.201, 0.15, 6.824], [9.241, 6.435, 7.073], [7.943, 5.784, 7.764], [0.457, 2.047, 10.147], [3.154, 8.936, 8.672], [9.707, 4.208, 16.702], [3.29, 2.942, 9.418], [5.884, 4.93, 5.172], [5.59, 4.197, 20.812], [5.593, 7.698, 20.805], [8.118, 0.704, 21.006], [5.545, 7.48, 18.72], [8.115, 7.702, 21.003], [4.334, 0.697, 22.389], [2.768, 2.372, 16.898], [9.584, 4.2, 22.401], [2.864, 7.694, 20.996], [10.041, 6.577, 15.442], [1.305, 7.554, 17.179], [0.343, 0.71, 20.808], [2.249, 6.551, 15.226], [1.551, 5.971, 19.145], [4.335, 4.196, 22.395], [5.803, 0.854, 15.313], [0.396, 0.771, 18.712], [5.624, 2.45, 22.769], [8.986, 2.042, 15.627], [0.339, 4.198, 20.818], [9.584, 7.701, 22.39], [0.434, 4.218, 18.606], [8.091, 2.617, 17.544], [3.184, 2.443, 22.824], [9.056, 8.032, 17.51], [1.509, 0.714, 17.037], [0.375, 9.452, 22.752], [10.165, 8.588, 11.064], [1.752, 9.448, 21.285], [0.342, 7.696, 20.807], [2.868, 0.701, 20.998], [3.185, 9.446, 22.81], [9.569, 5.77, 18.566], [7.609, 9.48, 17.083], [5.616, 4.214, 18.647], [6.92, 1.045, 16.918], [8.434, 5.956, 22.823], [9.587, 0.702, 22.392], [5.594, 0.708, 20.81], [1.748, 2.448, 21.298], [7.562, 8.32, 10.368], [5.623, 9.449, 22.756], [5.973, 9.479, 15.682], [7.0, 5.95, 21.294], [10.49, 0.27, 15.538], [8.115, 4.201, 21.015], [4.578, 5.291, 16.196], [3.185, 5.95, 22.82], [2.908, 6.126, 17.257], [7.002, 9.452, 21.293], [4.227, 7.747, 17.155], [6.788, 5.996, 19.219], [8.503, 6.104, 16.725], [6.908, 2.661, 19.19], [4.332, 7.695, 22.384], [1.747, 5.945, 21.297], [8.436, 9.451, 22.821], [0.106, 7.577, 18.751], [0.374, 5.952, 22.768], [7.0, 2.452, 21.3], [0.79, 9.0, 15.05], [1.651, 2.422, 19.08], [4.829, 6.84, 10.718], [4.281, 2.934, 17.995], [6.756, 7.386, 16.974], [7.059, 1.095, 13.753], [6.764, 9.223, 18.906], [7.154, 4.335, 17.211], [8.436, 2.45, 22.828], [5.623, 5.949, 22.761], [0.376, 2.447, 22.771], [2.864, 4.197, 21.012], [5.924, 8.416, 11.586], [7.292, 5.981, 14.997], [4.259, 5.815, 18.823], [9.434, 0.135, 17.389], [4.034, 1.647, 15.527], [5.28, 10.447, 11.682], [10.112, 3.495, 14.811], [0.291, 5.159, 12.273], [1.91, 4.251, 17.133], [5.476, 6.887, 15.364], [1.052, 9.414, 19.211], [1.395, 9.436, 11.749]]}, "structure_after_r2SCAN": {"cell_angstrom": [10.5, 10.5, 28.0], "elements": "Si Si O O O O O Si O O Si O O O Si O O O Si O O Si Si O O O O Si O O O O Si O Si O Si O Si O O O O O Si O Si Si Si O O Si Si O O O O O O Si O O O O O Si O Si Si O Si O O O O Hf O Hf Hf Hf O O O O O O Hf Hf Hf O O O Hf Hf Hf O O O O O Hf O O O O Hf Hf O O Hf O Hf O O O Hf Hf O O O Hf Hf O O Hf O Hf Hf O Hf O Hf O O O O O O O O O O O O Po O O O O O Po O O Po O Po", "tags": "000111010100000011001001000110110001111011011111100000000101101100010110222122122112112112122112112122221111222212121212121111222122111111112222111111111111", "positions_angstrom": [[7.484, 8.54, 6.136], [7.099, 0.85, 6.124], [1.597, 6.34, 5.794], [1.574, 2.148, 14.801], [5.528, 4.637, 11.978], [8.264, 9.898, 11.862], [4.735, 9.194, 8.802], [1.373, 7.322, 15.182], [6.748, 2.186, 5.258], [0.87, 0.511, 10.44], [2.865, 2.581, 6.261], [6.34, 3.605, 7.368], [8.898, 7.745, 6.182], [1.711, 3.65, 5.824], [1.023, 4.974, 6.435], [5.766, 0.5, 7.024], [3.015, 5.337, 12.059], [8.187, 4.382, 11.817], [5.43, 6.338, 5.899], [4.28, 2.982, 5.621], [6.539, 2.353, 11.16], [6.027, 9.98, 8.275], [9.657, 0.68, 7.955], [10.082, 2.75, 11.27], [5.428, 6.012, 7.514], [2.886, 7.628, 7.75], [1.308, 4.886, 8.037], [4.326, 5.348, 11.126], [1.527, 6.304, 10.212], [9.919, 5.189, 6.243], [6.559, 0.395, 9.488], [10.037, 2.415, 18.387], [6.574, 5.019, 8.151], [10.076, 2.051, 8.749], [5.82, 3.424, 5.828], [1.839, 2.925, 10.086], [8.726, 0.103, 13.347], [8.924, 9.698, 14.702], [1.587, 6.071, 11.821], [6.456, 7.503, 5.47], [4.251, 1.754, 10.059], [9.821, 4.958, 9.8], [7.07, 8.876, 7.684], [1.538, 7.466, 12.569], [6.762, 3.959, 11.174], [6.687, 4.651, 9.703], [9.711, 4.324, 11.274], [5.638, 1.126, 10.613], [8.876, 9.26, 10.454], [3.097, 2.569, 7.86], [2.08, 8.963, 5.664], [1.762, 10.338, 6.495], [2.645, 7.499, 6.146], [8.332, 1.097, 7.144], [2.472, 10.2, 7.938], [7.482, 9.965, 5.324], [10.321, 6.966, 8.194], [2.619, 8.823, 10.192], [4.007, 6.961, 5.456], [0.517, 5.806, 9.098], [10.322, 0.44, 13.117], [2.395, 1.121, 5.74], [9.182, 10.078, 9.094], [3.984, 4.399, 9.807], [0.201, 0.15, 6.824], [9.241, 6.435, 7.073], [7.943, 5.784, 7.764], [0.491, 2.014, 10.13], [3.154, 8.936, 8.672], [10.068, 4.065, 16.382], [3.31, 2.944, 9.423], [5.884, 4.93, 5.172], [5.966, 4.087, 20.449], [5.968, 7.588, 20.443], [8.494, 0.594, 20.644], [5.926, 7.377, 18.394], [8.491, 7.592, 20.64], [4.709, 0.587, 22.027], [3.114, 2.271, 16.606], [9.959, 4.09, 22.038], [3.239, 7.584, 20.634], [10.504, 6.402, 15.096], [1.706, 7.43, 16.826], [0.719, 0.6, 20.445], [2.733, 6.486, 14.888], [1.93, 5.858, 18.772], [4.711, 4.085, 22.032], [6.092, 0.709, 14.996], [0.75, 0.661, 18.382], [5.999, 2.339, 22.406], [9.45, 1.918, 15.179], [0.715, 4.088, 20.456], [9.96, 7.59, 22.027], [0.777, 4.114, 18.274], [8.453, 2.464, 17.181], [3.56, 2.333, 22.461], [9.449, 7.93, 17.128], [1.843, 0.591, 16.689], [0.751, 9.342, 22.39], [10.225, 8.5, 10.908], [2.128, 9.338, 20.922], [0.717, 7.586, 20.445], [3.243, 0.59, 20.636], [3.561, 9.335, 22.448], [9.949, 5.674, 18.198], [7.971, 9.342, 16.721], [6.006, 4.126, 18.269], [7.268, 0.896, 16.542], [8.81, 5.845, 22.46], [9.963, 0.591, 22.03], [5.97, 0.598, 20.447], [2.124, 2.338, 20.935], [7.558, 8.215, 10.233], [5.999, 9.338, 22.394], [6.304, 9.312, 15.21], [7.376, 5.84, 20.932], [10.876, 0.164, 15.25], [8.491, 4.091, 20.652], [5.003, 5.13, 15.958], [3.561, 5.84, 22.458], [3.284, 5.996, 16.97], [7.378, 9.342, 20.93], [4.608, 7.631, 16.804], [7.174, 5.891, 18.826], [8.878, 6.005, 16.357], [7.285, 2.562, 18.79], [4.708, 7.585, 22.022], [2.123, 5.835, 20.934], [8.812, 9.341, 22.458], [0.495, 7.472, 18.395], [0.75, 5.842, 22.406], [7.375, 2.341, 20.937], [1.183, 8.908, 14.748], [2.03, 2.306, 18.682], [4.893, 6.9, 10.849], [4.652, 2.843, 17.64], [7.126, 7.299, 16.627], [7.426, 1.052, 13.529], [7.139, 9.114, 18.541], [7.56, 4.2, 16.81], [8.812, 2.34, 22.466], [5.999, 5.839, 22.399], [0.751, 2.337, 22.409], [3.24, 4.086, 20.649], [6.126, 8.392, 11.652], [7.671, 5.965, 14.632], [4.625, 5.72, 18.514], [9.778, 0.054, 17.053], [4.322, 1.485, 15.204], [5.283, 10.318, 11.6], [10.599, 3.436, 14.546], [0.31, 5.098, 12.205], [2.236, 4.144, 16.736], [5.808, 6.75, 15.088], [1.413, 9.302, 18.83], [1.362, 9.418, 11.733]]}, "run_times": ["melt and quench of 2 cells with the learned potential PET-MAD, 64 runs (156 atoms): 1,996 to 5,693 s each on 4 vCPUs (AMD EPYC, Intel Xeon).", "r²SCAN relaxation, 128 runs (156 atoms): 351 to 2,498 s each on 16 vCPUs (AMD EPYC, Intel Xeon).", "HSE06 single point, 4 runs (156 atoms): 860 to 1,402 s each on 16 vCPUs (AMD EPYC, Intel Xeon)."]}